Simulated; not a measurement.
{"formula": "Cm2Cu2I", "space_group": "P-6m2", "property": "plasma frequency and Fermi velocity", "method": {"name": "r²SCAN+rVV10", "program": "The DFT code and BoltzTraP2 26.3.1", "known_error": "In our tests on 28 metals, its plasma frequencies missed the measured ones by 13% in the median and were mostly too high, most of all in the magnets Fe and FeSn, at 1.7 and 2.6 times the measured."}, "notes": ["BoltzTraP2 interpolated the bands from 966 irreducible k-points. The sums over the Fermi surface are at 300 K, without spin–orbit coupling. The plasma frequency is Drude's, unscreened. All electrons are taken to have one mean free path λ, which isn't calculated. Correlations that make electrons heavier are left out.", "In reality an actinide's 5f bands are much changed by spin–orbit coupling and by correlation, which are left out, so these figures are only a rough guide wherever those bands reach the Fermi level.", "These are the figures of the magnetic order that is given, and can change much with that order.", "The remaining notes are on the crystal's structure and ground state.", "Nearly all the compounds of Cm from which the hull is built are copies of like elements' compounds, so a missing competing phase is likelier than usual."], "caution": "The crystal's structure or ground state is in some doubt; see the notes after the results.", "structure": {"cell": {"a": 4.143, "c": 8.374}, "sites": [["Cm", "2g", 0, 0, 0.2061], ["Cu", "1c", "1/3", "2/3", 0], ["Cu", "1e", "2/3", "1/3", 0], ["I", "1d", "1/3", "2/3", 0.5]], "relaxed_in": "r²SCAN+rVV10", "starting_structure": "a calculated one, made by putting other elements into a structure from the Materials Project or the Crystallography Open Database, with its cell estimated from like compounds, by learned potentials and a fit to DFT's volumes"}, "values": {"plasma_frequency_eV": 2.43, "rms_fermi_velocity_1e5_m_per_s": 3.58, "resistivity_times_mean_free_path_1e-16_ohm_m2": 32.1, "lowest_plasma_frequency_eV": 0.5, "highest_plasma_frequency_eV": 2.96, "resistivity_times_mean_free_path_along_best_axis_1e-16_ohm_m2": 21.9, "resistivity_times_mean_free_path_along_worst_axis_1e-16_ohm_m2": 540}, "ground_state": {"method": "r²SCAN+rVV10", "program": "dft", "energy_above_hull_meV_per_atom": 0, "magnetic_order": "antiferromagnetic"}, "notes_on_the_results": {"notes": ["The plasma frequency is 2.96 eV in the ab plane and 0.50 along c, with a root mean square of 2.43. On their own k-mesh, these sums have 0.44 states per eV and atom at the Fermi level.", "The resistivity times λ is 21.9 × 10⁻¹⁶ Ω m² in the ab plane and 540 along c, with a harmonic mean of 32.1.", "The remaining notes are on the crystal's structure and ground state.", "A non-collinear magnetic order, of which none was calculated, is likely to be lower.", "r²SCAN+rVV10 can choose the wrong magnetic order in a metal."]}, "run_times": {"this_property": ["r²SCAN+rVV10 single point with band energies, 9 runs (10 atoms, 360 k-points, spin-polarised): from 2.2 min (bands at 69 k-points) to 5.8 min (bands at 322 k-points) on 16 vCPUs (Intel Xeon), summing to 33 min.", "BoltzTraP2, band interpolation and Boltzmann transport, 4 runs (10 atoms, 10 bands): from 4 s (69 irreducible k-points) to 7 s (966 irreducible k-points) on 4 vCPUs (Intel Xeon), summing to 21 s.", "Together these used 8.7 vCPU-hours."]}}